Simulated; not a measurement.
{"formula": "C14H14N8NiO2", "space_group": "P2_1/c", "property": "band gap and magnetic moments under pressure", "method": {"name": "r²SCAN+rVV10, from cells of slightly less and more volume with the shape and atoms relaxed, at 0 K", "program": "dft", "known_error": "In our tests of r²SCAN on nine mostly stiff crystals without moments, the gap's dE/d ln V was on average 1.0 eV from the measured one and its dE/dP 7 meV per GPa, though a soft crystal's error per GPa can be many times that, and those tests say nothing of a magnet's slopes."}, "notes": ["Its molecules, chains or layers are only weakly bound to one another, so the modulus, and any slope per GPa, is rough.", "The remaining notes are on the crystal's structure and ground state.", "r²SCAN makes azides too stable beside N₂. So an azide can seem stable though the real one would release energy by giving off N₂.", "Without a U, the gap in r²SCAN+rVV10 of a compound with moments on an open d shell can be several times too narrow.", "r²SCAN+rVV10 can choose the wrong magnetic order, or give one to a crystal that really has none."], "caution": "Some of these results are doubtful; see the notes after them.", "structure": {"cell": {"a": 11.571, "b": 8.268, "c": 7.712, "beta": 93.9}, "sites": [["Ni", "2a", 0, 0, 0], ["C", "4e", 0.1226, 0.181, 0.5219], ["C", "4e", 0.203, 0.0642, 0.4844], ["C", "4e", 0.2409, 0.115, 0.9366], ["C", "4e", 0.3059, 0.1113, 0.4163], ["C", "4e", 0.326, 0.2234, 0.8957], ["C", "4e", 0.3715, 0.685, 0.904], ["C", "4e", 0.3921, 0.5108, 0.8628], ["O", "4e", 0.4752, 0.0322, 0.2851], ["N", "4e", 0.0507, 0.5985, 0.2729], ["N", "4e", 0.079, 0.7213, 0.2133], ["N", "4e", 0.1099, 0.6606, 0.6444], ["N", "4e", 0.1391, 0.1614, 0.9947], ["H", "4e", 0.0417, 0.1461, 0.5736], ["H", "4e", 0.1832, 0.5618, 1.0047], ["H", "4e", 0.2522, -0.014, 0.9211], ["H", "4e", 0.291, 0.7235, 0.833], ["H", "4e", 0.3599, 0.7011, 0.0423], ["H", "4e", 0.4055, 0.1796, 0.8457], ["H", "4e", 0.4431, 0.7412, 0.3651]], "relaxed_in": "r²SCAN+rVV10", "starting_structure": "a measured one from the Crystallography Open Database"}, "values": {"gap_slope_with_pressure_meV_per_GPa": -24.8, "gap_slope_with_log_volume_eV": 0.35, "least_direct_gap_slope_with_log_volume_eV": 0.35, "log_moment_slope_with_log_volume": -0.01, "hydrostatic_bulk_modulus_GPa": 14.1}, "ground_state": {"method": "r²SCAN+rVV10", "program": "dft", "energy_above_hull_meV_per_atom": 283, "band_gap_eV": 1.85, "magnetic_order": "ferromagnetic", "kind_of_order_is_decided_in_this_method": false}, "notes_on_the_results": {"notes": ["With 2% less and more volume (steps of 0.02 in ln V), and the shape and atoms relaxed, in the same magnetic order, the pressure changes by +0.31 and −0.26 GPa, which is a bulk modulus of 14.1 GPa. Each 1% of volume changes a by 0.58%, b by 0.15% and c by 0.24%, and the angles too.", "The r²SCAN+rVV10 gap changes by −5 meV when squeezed and by +9 meV when stretched, so dE/d ln V is 0.35 eV and dE/dP is −24.8 meV per GPa. The two sides differ, so that slope is rough.", "The gap stays direct, so the least direct gap has nearly the same slope.", "The integral of the spin density's size, which is 0.06 μB per atom, changes by +0.02% when squeezed and by −0.01% when stretched, so d ln m/d ln V is −0.01. The net moment doesn't change.", "A slope of under 1 eV in the volume is within the method's error, so even its sign is unsure.", "The remaining notes are on the crystal's structure and ground state.", "Its volume ends 7% smaller than in the measured structure from which it began. The calculation leaves out thermal and zero-point expansion.", "The magnetic order is undecided, since the lowest states are too close to rank with confidence."]}, "run_times": {"this_property": ["r²SCAN+rVV10 relaxation in a fixed cell, 9 runs (78 atoms, 60 k-points, spin-polarised): from 45 s (1 step) to 7.0 min (7 steps) on 16 vCPUs, summing to 28 min.", "r²SCAN+rVV10 single point with band energies, 3 runs (78 atoms, 60 k-points, spin-polarised): from 29 s (bands at 22 k-points) to 51 s (bands at 21 k-points) on 16 vCPUs (AMD EPYC), summing to 1.9 min.", "Together these used 7.9 vCPU-hours."]}}